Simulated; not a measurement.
{"formula": "Pd2InSb", "space_group": "P2_1/c", "property": "orbital make-up of the electronic states", "method": {"name": "r²SCAN, with Löwdin's projections of the states", "program": "our DFT code", "known_error": "In our tests on 61 crystals, our DFT code and VASP agreed within 0.05 eV on a centre and 1 point on a share nine times in ten, but another choice of orbitals often changes a share by 10 to 60% of itself, and typically moves a centre by 0.1 eV, or by 0.3 for an early metal's d and 0.7 for a metal's p."}, "notes": ["Our DFT code projects the states on free atoms' orbitals, made orthogonal by Löwdin's method, and our own script averages over energy, so counts and shares are approximate.", "A shell's centre is the mean energy of the middle 80% of its filled states, over all its element's atoms, and its marks are the means around their 10% and 90% points. Its count includes its share of the bonds, so a formally empty shell has one too.", "Energies are from the Fermi level, and states are counted down to −12 eV, or −17 for In 5s, In 5p, Sb 5s and Sb 5p. A shell may have gaps between its marks, so its centre is a mean and needn't be a level. Weight in a distant band can pull a mark far out, and the centre too.", "Densities of states are of both spins, and are converged to about 5%, except beside narrow peaks and in dips. Those at the Fermi level are averaged over about 0.1 eV, so beside a steep edge they take in its tail.", "The rest of the states lies in shells that aren't named, such as most elements' outer s, or in no orbital, as between the atoms. Most metals' empty p shells aren't projected on, so their neighbours' counts and shares take in part of that weight.", "These states are calculated without spin–orbit coupling, which would split In 5p and Sb 5p."], "structure": {"cell": {"a": 7.891, "b": 6.453, "c": 6.148, "beta": 90.16}, "sites": [["Pd", "4e", 0.1131, 0.1936, 0.4904], ["Pd", "4e", 0.3692, 0.6878, 0.0089], ["In", "4e", 0.3771, 0.1029, 0.1956], ["Sb", "4e", 0.1346, 0.5809, 0.3094]], "relaxed_in": "r²SCAN", "starting_structure": "a calculated one from the Alexandria database"}, "values": {"filled_shells": {"Pd 4d": {"electrons_per_atom": 9.3, "centre_eV": -3.51, "lower_mark_eV": -5.1, "upper_mark_eV": -2.1}, "In 5s": {"electrons_per_atom": 1.2, "centre_eV": -5.74, "lower_mark_eV": -7.7, "upper_mark_eV": -1.5}, "In 5p": {"electrons_per_atom": 1.9, "centre_eV": -3.36, "lower_mark_eV": -7.8, "upper_mark_eV": -0.7}, "Sb 5s": {"electrons_per_atom": 1.6, "centre_eV": -9.78, "lower_mark_eV": -11.5, "upper_mark_eV": -2.8}, "Sb 5p": {"electrons_per_atom": 3.2, "centre_eV": -3.88, "lower_mark_eV": -6.4, "upper_mark_eV": -0.8}}, "states_at_the_fermi_level_per_eV_per_atom": 0.25, "mean_states_per_eV_per_atom_in_ranges_from_the_fermi_level": {"−1.5 to 0 eV": 0.39, "−0.3 to 0 eV": 0.27, "0 to 0.3 eV": 0.29, "0 to 1.5 eV": 0.34}, "shares_at_the_fermi_level_percent": {"Sb 5p": 31, "Pd 4d": 30, "In 5p": 20, "In 5s": 7, "Sb 5s": 5, "the rest": 6}, "states_at_the_fermi_level_per_eV_per_atom_of_its_element": {"Pd 4d": 0.15, "In 5s": 0.072, "In 5p": 0.2, "Sb 5s": 0.054, "Sb 5p": 0.32}}, "ground_state": {"method": "r²SCAN", "program": "our DFT code", "energy_above_hull_meV_per_atom": 6, "magnetic_order": "none"}, "notes_on_the_results": {"notes": ["Within 1.5 eV of the Fermi level the density of states, per eV and atom and averaged over about 0.1 eV, is highest (0.56) at −1.25 eV. Within 1.5 eV of the Fermi level it is lowest (0.25) at the Fermi level."]}, "run_times": {"this_property": ["Our DFT code, r²SCAN single point with density of states (16 atoms, 180 k-points, 990-point k-mesh for the density of states): 1.8 min on 16 vCPUs (AMD EPYC)."]}}